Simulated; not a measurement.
{"formula": "CsTmZnTe3", "space_group": "Cmcm", "property": "point defect", "of": {"defect": "Zn vacancy"}, "method": {"name": "r²SCAN+rVV10 supercell at one k-point, searched from several starting structures in PBEsol, corrected for its size, and set against HSE06's band edges", "program": "VASP 6.6.1, with our DFT code for the band edges and the permittivity, and pydefect 0.10.1 for the correction", "known_error": "This sort of defect wasn't checked systematically, but donors' levels deeper than 0.1 eV were 0.4 eV from measured ones on average, and anion vacancies' 0.6 eV, and localised holes were up to 0.8 eV too deep; formation energies were 0.5 eV off for Schottky and Frenkel pairs, nearly all in halides, and a like calculation of neutral oxygen vacancies was 0.8 eV off."}, "notes": ["Charges from +2 to −2 were calculated, in a supercell of 48 atoms whose images lie 10.6 Å apart. There, at one mean-value k-point, away from Γ, VASP relaxed 30 defect structures with PBEsol, and then, with r²SCAN+rVV10, the best at each charge that the defect held. A relaxation stops, often at its first step in the second functional, once it is predicted to gain under 4 meV more in the first or 8 meV in the second, and that gain is counted. One that runs out of steps may have up to 50 meV left. The size correction (after Kumagai and Oba) uses a static permittivity of 7.1 to 13.5 by axis.", "The competing phases have Tm only as trivalent, so a real phase with another valence could raise the defect's least cost.", "At a charge of 0 or above, the vacancy's holes can bond the anions around it in many ways. So further starting structures brought those anions together, or moved one towards the empty site. The most promising new structures, if any, were also relaxed in r²SCAN+rVV10, and count where it finds them clearly lower. A still lower one isn't ruled out.", "Only the nearest neighbours are listed, so longer bonds may be left out.", "The remaining notes are on the crystal's structure and ground state.", "Tm is calculated as trivalent, with its 4f electrons held in the core, so their moment and levels are left out. Its PAW file is pslibrary's, regenerated with an added f projector that was set by agreement with VASP.", "Tm's empty 4f level may really lie below the conduction band, and narrow the gap.", "The gap in r²SCAN+rVV10 is typically 20 to 30% too narrow, by our tests.", "With spin–orbit coupling a gap in r²SCAN+rVV10 is usually too narrow, so it needn't be nearer the real one than the gap without.", "The ground state's values with spin–orbit coupling are our DFT code's without it, plus the changes that VASP finds in r²SCAN, since our DFT code can't add it with our PAW files that hold 4f electrons in the core."], "caution": "Some of these results are doubtful; see the notes after them.", "structure": {"cell": {"a": 4.346, "b": 16.742, "c": 11.509}, "sites": [["Cs", "4c", 0, 0.2549, 0.25], ["Tm", "4a", 0, 0, 0], ["Zn", "4c", 0, 0.5401, 0.25], ["Te", "4c", 0, 0.9419, 0.25], ["Te", "8f", 0, 0.3784, 0.5547]], "relaxed_in": "r²SCAN+rVV10", "starting_structure": "a measured one from the Crystallography Open Database"}, "values": {"host_band_gap_eV": 2.09, "stable_charges": [0, -1, -2], "further_charges_may_be_stable": true, "transition_levels": [{"charges": "0/-1", "above_valence_band_eV": null, "below_conduction_band_eV": null}, {"charges": "-1/-2", "above_valence_band_eV": 0.67, "below_conduction_band_eV": 1.42, "kind": "hole localised at the defect"}], "formation_energy_with_fermi_level_at_valence_band_top_eV": {"+2": 1.7, "0": null, "-1": 1.48, "-2": 2.15}, "formation_energy_with_fermi_level_in_mid_gap_eV": 0.07, "growth_for_these_energies": {"favours_the_defect": "most", "chemical_potentials_from_elements_at_0_K_eV": {"Zn": -1.2}, "in_equilibrium_with": ["solid CsTmTe₂ (structure by analogy)", "solid CsTmTe₄ (structure by analogy)"]}, "opposite_growth": {"chemical_potentials_from_elements_at_0_K_eV": {"Zn": 0.0}, "in_equilibrium_with": ["elemental Zn"], "adds_to_formation_energy_eV": 1.2}, "unpaired_electrons": {"-1": 1, "-2": 0}, "capture_of_a_carrier": {"charge_before": -1, "captures": "electron", "zero_phonon_line_eV": 1.42, "relaxation_energy_eV": 0.47, "mean_phonon_energy_meV": 11, "huang_rhys_factor": 42.3, "classical_barrier_to_nonradiative_capture_eV": 0.47, "emission_peak_if_radiative_eV": 0.94, "emission_width_at_300_K_eV": 0.37}}, "ground_state": {"method": "r²SCAN+rVV10", "program": "our DFT code", "energy_above_hull_meV_per_atom": 0, "magnetic_order_without_4f_moments": "none"}, "notes_on_the_results": {"notes": ["Aligned by the mean electrostatic potential, HSE06's valence-band top lies 0.22 eV below r²SCAN+rVV10's, and its conduction-band bottom 0.16 eV above r²SCAN+rVV10's, whose gap is 1.71 eV with the supercell's settings. These values leave out spin–orbit coupling, which narrows the ground state's gap by 0.24 eV. The 4f electrons of Tm are held in the core, so any band edge, level or trapping that they would bring is left out. Unless it is said below, a deep level stays put while those edges move, so its depth changes by that edge's shift.", "The level (0/−1) isn't given: a further hole may well be held like the one before it, but this method can't show how deeply. At the level (−1/−2) the hole is localised on a single Te (one with 3 Cs and 2 Tm neighbours). Its energy is taken from the orbital that it empties, in the distorted cell with that orbital filled, since r²SCAN would spread it out, and moves with the valence-band top from r²SCAN to HSE06. It isn't known whether the defect can turn positive.", "At a charge of −2, its 4 nearest Te (at first 2.63 to 2.72 Å away) move about 0.1 Å outwards. At a charge of −1 the defect has the localised hole. 55% of its orbital is on one Te, with 16% on another Te nearby. The first Te's 2 bonds to Tm, of 2.94 Å, lengthen by between 0.08 and 0.11 Å, and its 3 bonds to Cs, of 3.75 to 3.91 Å, lengthen by between 0.05 and 0.40 Å. The Te moves 0.30 Å relative to those neighbours.", "At a charge of +2 it or the atoms near it can rearrange, but the best such structure that was found misses being stable by 0.26 eV where it comes nearest: one Te atom nearby moves 2.8 Å, into the empty site, and then has 4 Te at 2.86 to 3.48 Å and 1 Tm at 3.48 Å.", "At a charge of −1 the defect can capture an electron from the conduction-band bottom, which frees 1.42 eV. The atoms then move, by 7.2 amu^½ Å in mass-weighted distance, and give 0.47 eV to phonons, so the emission peaks at 0.94 eV. Of that relaxation, 0.13 eV is the correction for the cell's size, mostly for the ions' polarisation beyond it. The motion and its forces are only those within the cell. By the forces that set off that motion, the phonons' mean energy is 11 meV, and so the Huang–Rhys factor is 42. That makes the band 0.17 eV wide at half its height in the cold, and 0.37 eV at 300 K. The two states' parabolas cross 0.47 eV up, which is the classical barrier to capture without light. Any error in HSE06's gap passes into these energies. Stiff modes rule the phonons' mean energy, so the Huang–Rhys factor is a lower bound. In our tests in GaN, this method's emission peaks were 0.15 to 0.9 eV too low.", "These further numbers aren't settled. A state at a charge of 0 isn't counted, since this method can't put a further, loosely held hole on the same footing as the trapped first one. If it is counted, then by r²SCAN+rVV10's own states, at +2, +1, 0 and −2, without the trapped one, (0/−2) lies 0.42 eV above the valence-band top.", "These numbers aren't settled, and are only for information. With the Fermi level at the valence-band top, the formation energy came out at 1.44 eV or less at a charge of 0. A bound isn't a run's energy, but that of the next charge with a weakly bound carrier added.", "With the Fermi level less than 1.01 eV below the conduction-band bottom its energy is below zero, so it would form until it had pushed the Fermi level back.", "The remaining notes are on the crystal's structure and ground state.", "The ground state's band edges weren't searched for again with spin–orbit coupling, so its gap with that may be too wide."]}, "run_times": {"this_property": ["Our DFT code, r²SCAN single point, 2 runs (12 atoms): 7 s (24 k-points) and 13 s (120 k-points) on 4 vCPUs (AMD EPYC).", "Our DFT code, r²SCAN single point with band energies (12 atoms, 24 k-points, bands at 49 k-points): 9 s on 16 vCPUs (Intel Xeon).", "Our DFT code, r²SCAN single point with band energies, 2 runs (12 atoms): 7 s (24 k-points, bands at 8 k-points) and 18 s (81 k-points, bands at 4 k-points) on 4 vCPUs.", "Our DFT code, HSE06 single point with band energies (12 atoms, 24 k-points, bands at 1 k-point): 2.1 min on 16 vCPUs (Intel Xeon).", "Our DFT code, r²SCAN DFPT Γ-point phonons, permittivity and Born charges with their ground state (12 atoms, 48 k-points, 768-point k-mesh for the field's response in a reduced basis): 4.2 min on one H100 GPU.", "pydefect, finite-size charge corrections, 32 runs: 2 to 4 s each on 4 vCPUs, summing to 73 s.", "Its runs, timed or not, include those on the perfect crystal, and any on an element, but not those behind its hull of competing phases."]}}